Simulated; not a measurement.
{"formula": "NbPdSn", "space_group": "P6_3/mmc", "property": "Mössbauer parameters", "of": {"nucleus": "119Sn"}, "method": {"name": "r²SCAN", "program": "dft", "known_error": "In our tests its isomer shifts missed 27 measured ones by 0.12 mm/s on average, and its splittings were typically a quarter off, and too large for tin(II)."}, "notes": ["The parameters are for atoms at rest. Velocities are for the γ ray of 23.87 keV. The splitting has the sign of eQVzz, for the excited level's tabulated quadrupole moment Q of −132 mb (Stone, IAEA, INDC(NDS)-0833, 2021).", "The isomer shift is against CaSnO₃ or SnO₂, from the density at the nucleus by a straight line that is fitted to the measured shifts of 27 sites. How well it ranks similar crystals hasn't been tested.", "Spin–orbit coupling is left out, which can move the gradients at and beside Sn. In our tests it moved some heavy elements' by next to nothing, and Bi's in Bi₂Se₃ by over half."], "values": {"sites": {"Sn": {"isomer_shift_mm_per_s": 1.47, "quadrupole_splitting_mm_per_s": -0.95, "Vzz_1e21_V_per_m2": 11.5, "asymmetry": 0, "Vzz_axis": "along c (towards a neighbouring Pd)"}}}, "structure": {"cell": {"a": 4.598, "c": 5.862}, "sites": [["Nb", "2a", 0, 0, 0], ["Pd", "2c", "1/3", "2/3", 0.25], ["Sn", "2d", "1/3", "2/3", 0.75]], "relaxed_in": "r²SCAN", "starting_structure": "a calculated one from the Alexandria database"}, "ground_state": {"method": "r²SCAN", "program": "dft", "energy_above_hull_meV_per_atom": 98, "magnetic_order": "none"}, "notes_on_the_results": {"notes": ["By Löwdin's projections, Sn's valence shell holds 1.28 s and 2.97 p electrons, of which the p orbital along the axis of Vzz holds 0.94 electrons, and the two across it 1.02 each on average. These counts move charge from anions to cations, so they compare only between sites with like neighbours, and to about 0.03 electron. In our tests an imbalance of under 0.2 electron followed the gradient poorly. In a few test crystals an s electron was worth about +3.6 mm/s of shift, and a p electron −0.4."]}, "run_times": {"this_property": ["r²SCAN single point with electric field gradients, 2 runs (6 atoms): 20 s (2,156 k-points) and 36 s (4,536 k-points) on 4 vCPUs (Intel Xeon).", "r²SCAN single point (6 atoms, 1,089 k-points): 27 s on 4 vCPUs (Intel Xeon).", "Together these used 5.5 vCPU-minutes."]}}